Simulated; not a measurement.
{"formula": "Sr3ZnO", "space_group": "Pm-3m", "property": "magnetic ground state among collinear orders", "method": {"name": "r²SCAN+rVV10", "program": "dft", "known_error": "On metals with no moment on V to Ni or in an f shell in our tests, it told rightly whether a magnet has a net moment or is an antiferromagnet in 4 of 7, gave moments to 7 of 18 that have no magnetic order, and made weak magnets' moments several times too large. Its competing phases and elements may have used one too. Put on one zero, their energies agreed within 0.13 meV per atom in nine of ten, but about one magnetic run in fifty ended in another state."}, "notes": ["The moments are spins alone, and a site's is that within a sphere whose radius is about 0.4 of its atom's shortest bond."], "caution": "Some of these results are doubtful; see the notes after them.", "structure": {"cell": {"a": 5.134}, "sites": [["Sr", "3c", 0, 0.5, 0.5], ["Zn", "1a", 0, 0, 0], ["O", "1b", 0.5, 0.5, 0.5]], "relaxed_in": "r²SCAN+rVV10", "starting_structure": "a calculated one from the Alexandria database"}, "values": {"magnetic_order": "antiferromagnetic", "kind_of_order_is_decided_in_this_method": true, "net_moment_μB_per_formula_unit": 0.0, "site_moments_μB": {"Zn": [0.11, -0.11]}, "list_of_orders": [{"order": "the ground state's order (spins opposed in 1/3 of the Zn–Zn pairs at 5.13 Å)", "energy_meV_per_magnetic_atom": -23}, {"order": "parallel spins", "energy_meV_per_magnetic_atom": -11.0}, {"order": "spins opposed in 2/3 of the Zn–Zn pairs at 5.13 Å (0.2 μB on Zn)", "energy_meV_per_magnetic_atom": -10.9}, {"order": "no moments", "energy_meV_per_magnetic_atom": 0}]}, "ground_state": {"method": "r²SCAN+rVV10", "program": "dft", "energy_above_hull_meV_per_atom": 70}, "notes_on_the_results": {"notes": ["By their coarse meshes of k-points, the list's energies can be several meV off.", "Spins are opposed in 1/3 of the Zn–Zn pairs at 5.13 Å and in 2/3 at 7.26 Å. The spins form alternating (100) layers, 5.1 Å apart. Only some starts reach its moments, and DFT often gives such a metal moments that the real one lacks, so this one's may not be real.", "This is the lowest state found from five collinear starts. The list's distances and energies, per Zn, are from rougher runs with fewer k-points, on the structure relaxed from parallel spins. With the full k-points, and relaxed only where that promised a gain, this state lies 7.5 meV per Zn below parallel spins."]}}